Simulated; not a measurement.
{"formula": "ZnH2Se2O8", "space_group": "P2_1/c", "property": "Seebeck coefficient against doping and temperature", "of": {"carriers": "holes"}, "method": {"name": "Boltzmann equation at a constant relaxation time, on r²SCAN's bands with spin–orbit coupling", "program": "The DFT code and BoltzTraP2 26.3.1", "known_error": "In our only tests with gaps over 1 eV in r²SCAN, on three oxides and TiCoSb, whose gaps reach 2.2 eV, it fell short of all 14 measured coefficients, typically by a third. Our checks add no k-points between the lines that a note describes, so a value can occasionally be off by several times what they show, above all where many bands cross near an edge, as in a supercell."}, "notes": ["Each mass is that of one parabolic band with as many holes and the same conductivity or Seebeck coefficient.", "The values without an axis are for grains of all orientations side by side. In so low a symmetry the axes are the conductivity's principal ones, which are found anew at each doping and temperature.", "While one sign of carrier conducts, the coefficient depends on how the relaxation time changes with energy, and not on its length. The second set of values has scattering in proportion to the density of states, which in doped crystals missed measurements by more, nearly always falling short, and sometimes had the wrong sign.", "Doping only moves the Fermi level in the static crystal's bands, which is crude at 10²¹ per cm³. Phonon drag and polarons are left out, and whether the crystal can be so doped or so heated isn't calculated.", "The remaining notes are on the crystal's structure and ground state.", "The gap in r²SCAN is typically 20 to 30% too narrow, by our tests."], "caution": "Some of these results are doubtful; see the notes after them.", "structure": {"cell": {"a": 5.053, "b": 8.673, "c": 8.266, "beta": 118.89}, "sites": [["Zn", "2a", 0, 0, 0], ["H", "4e", 0.4277, 0.0092, 0.6429], ["Se", "4e", 0.3305, 0.6833, 0.2852], ["O", "4e", 0.0388, 0.6347, 0.3068], ["O", "4e", 0.3086, 0.5883, 0.0965], ["O", "4e", 0.3138, 0.6353, 0.7253], ["O", "4e", 0.3474, 0.1442, 0.0333]], "relaxed_in": "r²SCAN", "starting_structure": "a measured one from the Crystallography Open Database"}, "values": {"net_doping_per_cm3": [1e+18, 1e+19, 1e+20, 1e+21], "seebeck_coefficient_microvolt_per_K": {"300 K": [764, 566, 369, 181], "600 K": [831, 632, 434, 236], "900 K": [863, 665, 466, 268]}, "seebeck_coefficient_with_scattering_by_density_of_states_microvolt_per_K": {"300 K": [691, 493, 298, 126], "600 K": [799, 600, 403, 213], "900 K": [846, 648, 450, 254]}, "seebeck_coefficient_by_axis_microvolt_per_K": {"best conducting": {"300 K": [763, 565, 368, 181], "600 K": [819, 621, 422, 223], "900 K": [848, 650, 451, 252]}, "second": {"300 K": [759, 561, 364, 179], "600 K": [840, 642, 444, 248], "900 K": [875, 676, 478, 280]}, "third": {"300 K": [773, 575, 377, 185], "600 K": [840, 642, 444, 247], "900 K": [873, 674, 476, 278]}}, "conductivity_over_relaxation_time_1e18_per_ohm_m_s": {"300 K": [0.0046, 0.046, 0.45, 4.1], "600 K": [0.0031, 0.031, 0.31, 2.9], "900 K": [0.0024, 0.024, 0.24, 2.3]}, "conductivity_over_relaxation_time_by_axis_1e18_per_ohm_m_s": {"best conducting": {"300 K": [0.0065, 0.065, 0.64, 5.8], "600 K": [0.0042, 0.042, 0.42, 3.9], "900 K": [0.0031, 0.031, 0.31, 2.9]}, "second": {"300 K": [0.0043, 0.043, 0.42, 3.8], "600 K": [0.003, 0.03, 0.29, 2.8], "900 K": [0.0024, 0.024, 0.24, 2.4]}, "third": {"300 K": [0.0029, 0.029, 0.29, 2.7], "600 K": [0.0021, 0.021, 0.21, 2.0], "900 K": [0.0017, 0.017, 0.17, 1.7]}}, "fermi_level_below_the_valence_band_top_eV": {"300 K": [-0.16, -0.1, -0.04, 0.02], "600 K": [-0.39, -0.27, -0.15, -0.03], "900 K": [-0.64, -0.46, -0.28, -0.09]}, "conductivity_mass_in_electron_masses": {"300 K": [6.2, 6.2, 6.2, 6.9], "600 K": [9.1, 9.1, 9.2, 9.7], "900 K": [12, 12, 12, 12]}, "seebeck_mass_in_electron_masses": {"300 K": [8.1, 8.1, 8.2, 8.1], "600 K": [6.8, 6.8, 6.8, 6.5], "900 K": [5.8, 5.8, 5.8, 5.6]}, "highest_power_factor_over_relaxation_time_1e10_W_per_m_K2_s": {"300 K": 13, "600 K": 16, "900 K": 17}, "doping_at_that_power_factor_per_cm3": {"300 K": 1e+21, "600 K": 1e+21, "900 K": 1e+21}, "seebeck_coefficient_at_that_power_factor_microvolt_per_K": {"300 K": 181, "600 K": 236, "900 K": 268}, "gap_of_these_bands_eV": 3.79}, "ground_state": {"method": "r²SCAN", "program": "dft", "energy_above_hull_meV_per_atom": 15, "magnetic_order": "none"}, "notes_on_the_results": {"notes": ["The holes are so heavy that they may hop rather than move in bands, which the calculation assumes.", "The bands have a gap of 3.79 eV, against a gap of 3.79 eV without spin–orbit coupling.", "Within 0.3 eV of their top, the valence bands have maxima at Γ (one valley), at the zone-boundary point k = (0, 0.5, 0.5) (one valley, 0.03 eV lower), at the zone-boundary point k = (0.5, 0.5, −0.5) (one valley, 0.08 eV lower), at the zone-boundary point k = (0.5, 0, 0) (one valley, 0.12 eV lower) and further off at other points. Here k is in the reciprocal axes of the conventional cell. Valleys with a barrier of under 15 meV between them count as one. Where two bands cross, the interpolation can make the crossing look like a valley.", "The sums count the calculated bands' states within 1.2 eV of the band edges, with BoltzTraP2's limit on the Fermi function's argument (fd._FD_XMAX) set to 60. For the second set, our script finds the mean squared velocity at each energy in bins of 0.005 meV, on up to eight randomly shifted k-meshes.", "BoltzTraP2 interpolated the bands from 466 k-points that symmetry leaves distinct, and misses further points near the edges by about 1 meV. The crystal's lattice planes lie up to 8.7 Å apart, so each k-point near a band edge was put on a line of 12 across the zone, at right angles to those planes. As a check, the sums were repeated with lines of half as many, and with a Fourier series that is smoother from one line to the next, each time with other random shifts. That changes the given tables of Seebeck coefficients and conductivities by 4% or less, with a coefficient's size taken as at least 86 μV/K and at most 500.", "The highest power factor is sought among the dopings of 10¹⁷ to 10²¹ per cm³ that give the coefficient the carriers' own sign, and leave the Fermi level within 0.5 eV of the gap. At 300, 600 and 900 K it is still rising at one of those limits."]}, "run_times": {"this_property": ["r²SCAN+SOC single point with band energies, 3 runs (26 atoms, 36 k-points): from 33 s (bands at 44 k-points) to 85 s (bands at 106 k-points) on 16 vCPUs (Intel Xeon), summing to 2.5 min.", "r²SCAN+SOC single point with band energies, 2 runs (26 atoms, 36 k-points): 2.8 min (bands at 158 k-points) and 2.9 min (bands at 157 k-points) on 16 vCPUs (Intel Xeon).", "BoltzTraP2, band interpolation and Boltzmann transport, 3 runs (26 atoms, 17 bands): from 22 s (466 irreducible k-points) to 25 s (298 irreducible k-points) on 4 vCPUs (Intel Xeon), summing to 71 s.", "BoltzTraP2, band interpolation and search for valleys (26 atoms, 17 bands, 157 irreducible k-points): 2 s on 4 vCPUs (Intel Xeon).", "Together these used 2.3 vCPU-hours."]}}